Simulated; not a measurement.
{"formula": "TiAl5", "space_group": "Cmmm", "property": "relaxed structure and formation energy", "method": {"name": "r²SCAN", "program": "dft", "known_error": "On alloys and other crystals with few anions or none in our tests, it missed measured formation enthalpies by 0.05 eV per atom and volumes by 1.5% on average. Its competing phases and elements may have used any of our builds. Put on one zero, their energies agreed within 0.13 meV per atom in nine of ten, but about one magnetic run in fifty ended in another state."}, "notes": ["A learned potential took the relaxation's first steps, and DFT finished it. No distortion of lower symmetry was looked for, except any that an order of spins or orbitals brings, so the crystal may be unstable against one.", "The hull is built from a list of measured and predicted phases of these elements, in the same method. Most of those were relaxed by a learned potential and then loosely by DFT, which in a few left the potential's cell as it was.", "In our tests the cohesive energies of 22 transition metals missed by 0.4 eV per atom on average, and a compound carries its elements' errors in proportion.", "The states at the Fermi level are averaged over about 0.1 eV.", "A label such as Al1 counts that element's sites, in the structure's order.", "The formation energy is relative to ω-Ti (lower in r²SCAN than its usual form) and fcc Al.", "Our list of phases has no other structure of this formula, so none was compared."], "structure": {"cell": {"a": 3.926, "b": 12.458, "c": 3.871}, "sites": [["Ti", "2a", 0, 0, 0], ["Al", "2c", 0.5, 0, 0.5], ["Al", "4i", 0, 0.3382, 0], ["Al", "4j", 0, 0.1675, 0.5]], "relaxed_in": "r²SCAN", "before_relaxation": {"source": "a calculated one from the Alexandria database", "space_group": "Cmmm", "cell": {"a": 3.978, "b": 12.504, "c": 3.881}, "sites": [["Ti", "2a", 0, 0, 0], ["Al", "2c", 0.5, 0, 0.5], ["Al", "4i", 0, 0.3385, 0], ["Al", "4j", 0, 0.1678, 0.5]]}}, "values": {"formation_energy_eV_per_atom": -0.215, "energy_above_hull_meV_per_atom": 79, "cohesive_energy_eV_per_atom": 3.99, "band_gap_eV": 0.0, "states_at_fermi_level_per_eV_per_atom": 0.66, "unenhanced_sommerfeld_coefficient_mJ_per_K2_per_mol_of_atoms": 1.56, "density_g_per_cm3": 3.21, "volume_Å3_per_atom": 15.78, "magnetic_order": "none", "dimensions_of_bonding": 3, "is_polar": false, "nearest_neighbours_Å": {"Al–Al": 2.76, "Ti–Al": 2.76}, "neighbours": {"Ti": "12 Al (4 at 2.76, 4 at 2.81 and 4 at 2.85 Å) [cuboctahedron]", "Al1": "4 Ti at 2.76 Å and 8 Al (4 at 2.79 and 4 at 2.87 Å) [cuboctahedron]", "Al2": "10 Al at 2.76 to 2.95 Å and 2 Ti at 2.81 Å [cuboctahedron]", "Al3": "10 Al at 2.76 to 2.88 Å and 2 Ti at 2.85 Å [cuboctahedron]"}, "shortest_distances_of_other_pairs_Å": {"Ti–Ti": 3.87}, "lowest_mixture_of_other_formulas": [{"formula": "TiAl3", "space_group": "I4/mmm", "share_of_atoms": 0.667, "formation_energy_eV_per_atom": -0.44}, {"formula": "Al", "share_of_atoms": 0.333}], "energy_above_that_mixture_meV_per_atom": 79}, "notes_on_the_results": {"notes": ["No lower state came from starting with parallel or opposed spins."]}, "run_times": {"relaxation_and_ground_state": ["The learned potential PET-MAD, first guess at the structure, which DFT may not use (6 atoms): 20 s on 4 vCPUs (AMD EPYC).", "r²SCAN single point, 9 runs: from 4 s (6 atoms, 384 k-points, light settings) to 12 s (12 atoms, 168 k-points, spin-polarised, light settings) on 4 vCPUs, summing to 73 s.", "r²SCAN single point, 2 runs (12 atoms, spin-polarised, light settings): 4 s (192 k-points) and 5 s (168 k-points) on 16 vCPUs (AMD EPYC).", "r²SCAN relaxation (6 atoms, 400 k-points, 5 steps): 11 s on 4 vCPUs (Intel Xeon 6975P-C).", "r²SCAN single point with band energies (6 atoms, 480 k-points, bands at 369 k-points): 9 s on 4 vCPUs (AMD EPYC 9R45).", "Together these used 9.9 vCPU-minutes."]}}